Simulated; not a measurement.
{"formula": "BaMgAs2", "space_group": "I4/mmm", "property": "Bader charges", "method": {"name": "r²SCAN+rVV10, with Bader's analysis of the density", "program": "our DFT code", "known_error": "In our tests on over 100 crystals, our DFT code's and VASP's mean charges of an element differed by 0.01 e in the median, and by about 0.3 e at most, in perchlorates, where our DFT code's match a calculation with all the electrons."}, "notes": ["Sites are numbered by element in the order of the structure's list, and are given only where an element's atoms differ by 0.05 e or more.", "A Bader charge is not an oxidation state: in a salt it's usually smaller, and in an alloy it also counts how the atoms share the space.", "Our own script averages the atoms' charges, and gives any maximum of the density on a bond between two like atoms of a non-metal or metalloid to those atoms.", "Electrons between the atoms, as in an electride, count as an atom's unless the density has a maximum there."], "structure": {"cell": {"a": 4.23, "c": 23.799}, "sites": [["Ba", "4e", 0, 0, 0.1094], ["Mg", "4d", 0, 0.5, 0.25], ["As", "4c", 0, 0.5, 0], ["As", "4e", 0, 0, 0.317]], "relaxed_in": "r²SCAN+rVV10", "starting_structure": "a calculated one from the Open Quantum Materials Database"}, "values": {"mean_charges_e": {"Ba": 1.33, "Mg": 1.58, "As": -1.45}, "charges_of_unlike_sites_e": {"As1": -0.63, "As2": -2.27}, "mean_basin_volumes_Å3": {"Ba": 27.6, "Mg": 6.4, "As": 36.2}}, "ground_state": {"method": "r²SCAN+rVV10", "program": "our DFT code", "energy_above_hull_meV_per_atom": 90, "magnetic_order": "none"}, "notes_on_the_results": {"notes": ["The remaining notes are on the crystal's structure and ground state.", "Another structure of this formula, one from Alexandria in space group Fmm2, lies 46 meV per atom below the crystal."]}, "run_times": {"this_property": ["Our DFT code, r²SCAN+rVV10 single point with Bader charges (8 atoms, 576 k-points): 38 s on 4 vCPUs (Intel Xeon)."]}}